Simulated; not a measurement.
{"formula": "Ni3(BO3)2", "space_group": "Pnnm", "property": "relaxed structure and ground state", "method": {"name": "r²SCAN+D4", "program": "dft", "in_general": "The crystal is relaxed with density functional theory in a plane-wave PAW code, using r²SCAN+D4, with spin. That is r²SCAN, a meta-GGA functional, with the D4 correction for dispersion forces. DFT starts from a learned potential's guess (PET-MAD or PET-OMat) where that lies near the starting structure, and from the starting structure too where the guess goes far. A few collinear magnetic orders are tried wherever a moment survives, and the relaxation keeps the starting symmetry unless such an order lowers it. All this is at 0 K, for perfectly ordered crystals, without zero-point energy, spin–orbit coupling or a Hubbard U. D4 adds an attraction between pairs of atoms, whose strength goes by their elements, their numbers of neighbours and their estimated charges, and a term for triples. For many elements the pairs' strength can change abruptly with the number of neighbours, which put steps of up to 40 meV per atom in the energies of their measured crystals as we scaled the cells. Such steps turned up with Be, Na, Mg, K, Ca, Cr, Mn, Fe, Co, Ni, Rb, Sr, Tc, Ru, Pd, In, Sn, Cs, Ba, Eu, Re, Os, Tl and Pb, though seldom with some of them. Smaller ones, of up to about 7 meV per atom, also turned up with some of the other elements, most often Mo and W."}, "notes": ["The dispersion term of r²SCAN+D4 can change abruptly with an atom's number of neighbours. As we scaled measured crystals' cells, this put steps of up to 12 meV per atom in the energies of some with Ni. We didn't check this crystal or its elements' references for such a step. One could make its cell and energy wrong."], "structure": {"cell": {"a": 4.457, "b": 5.403, "c": 8.243}, "sites": [["Ni", "2a", 0, 0, 0], ["Ni", "4f", 0, 0.5, 0.1837], ["B", "4g", 0.4599, 0.2552, 0], ["O", "4g", 0.2443, 0.6751, 0], ["O", "8h", 0.199, 0.7034, 0.3587]], "relaxed_in": "r²SCAN+D4", "starting_structure": "a measured one from the Crystallography Open Database", "before_relaxation": {"space_group": "Pnnm", "cell": {"a": 4.459, "b": 5.396, "c": 8.297}, "sites": [["Ni", "2a", 0, 0, 0], ["Ni", "4f", 0, 0.5, 0.1843], ["B", "4g", 0.4561, 0.2551, 0], ["O", "4g", 0.2489, 0.6757, 0], ["O", "8h", 0.2012, 0.7011, 0.3601]]}}, "values": {"volume_Å3_per_atom": 9.02, "density_g_per_cm3": 4.91, "formation_energy_eV_per_atom": -1.845, "band_gap_eV": 2.54, "least_direct_gap_eV": 2.62, "magnetic_order": "antiferromagnetic", "net_spin_moment_μB_per_formula_unit": 0.0, "largest_atomic_spin_moment_μB": 1.66}, "measured": ["Measured at an unlisted temperature: a = 4.459 Å, b = 5.396 Å and c = 8.297 Å (Zeitschrift für Kristallographie 166, 129, 1984; COD 9011451). The relaxed volume is 0.6% smaller. In the measured cell, the relaxed fractional coordinates put every atom within 0.03 Å of its measured place."], "notes_on_the_results": {"notes": ["Relaxed Ni₃(BO₃)₂: space group Pnnm, 22 atoms in the primitive cell, 9.02 Å³ per atom, 4.91 g/cm³", "Neighbours: Ni1 has 6 O (2 at 2.07 and 4 at 2.09 Å) [NiO₆ octahedron, angles 68 to 112°]. Ni2 has 6 O (2 at 2.02, 2 at 2.09 and 2 at 2.12 Å) [NiO₆ octahedron, angles 82 to 105°]. B has 3 O (1 at 1.37 and 2 at 1.39 Å). O1 has 1 B at 1.37 Å and 3 Ni (1 at 2.07 and 2 at 2.09 Å). O2 has 1 B at 1.39 Å and 3 Ni (1 at 2.02, 1 at 2.09 and 1 at 2.12 Å). The shortest Ni–Ni distance is 3.03 Å.", "Formation energy: −1.845 eV per atom, from ferromagnetic fcc Ni (space group Fm-3m), α-rhombohedral B (space group R-3m) and O₂ molecules.", "Magnetism: antiferromagnetic, with no net moment. Spins are parallel out to 3.10 Å, and opposed in half of the Ni1–Ni2 pairs at 3.43 Å and in half of the Ni2–Ni2 pairs at 3.67 Å. The moments within atomic spheres, whose radii are about 0.4 of each atom's shortest bond and so grow with it, are Ni1 ±1.63; Ni2 ±1.66; O1 ±0.09; O2 ±0.11 and ±0.04 μB.", "This is the lowest state found from 25 collinear starts. On the structure relaxed from parallel spins, rougher runs with fewer k-points give the states these energies in meV per Ni, by the share of pairs that are opposed: this order (none of Ni2–Ni2 at 3.04 Å, half of Ni1–Ni2 at 3.43 Å and all of Ni2–Ni2 at 5.21 Å), −8.8; none of Ni2–Ni2 at 3.04 Å, half of Ni1–Ni2 at 3.43 Å and none of Ni2–Ni2 at 5.21 Å, −4.8; all of Ni2–Ni2 at 3.04 Å, half of Ni1–Ni2 at 3.43 Å, all of Ni2–Ni2 at 5.21 Å and none of Ni1–Ni1 at 5.41 Å, −4.4; parallel, 0. With each relaxed and with the full k-points, this state lies 9.0 meV per Ni below parallel spins. The list leaves out further states, from −4.1 up.", "Band gap (r²SCAN+D4): 2.54 eV, indirect. The least direct gap is 2.62 eV. That is in the zone of the magnetic cell, which is twice as large as the crystal's primitive cell and folds its bands."]}, "run_times": {"this_calculation": ["r²SCAN+D4 single point, 21 runs: from 15 s (22 atoms, 36 k-points, light settings) to 68 s (44 atoms, 16 k-points, spin-polarised, light settings) on 4 vCPUs (AMD EPYC), summing to 14 min.", "r²SCAN+D4 single point, 9 runs (spin-polarised): from 7 s (44 atoms, 16 k-points, light settings) to 57 s (44 atoms, 120 k-points) on 16 vCPUs, summing to 2.9 min.", "r²SCAN+D4 relaxation, 2 runs (spin-polarised): 64 s (22 atoms, 48 k-points, 14 steps) and 3.3 min (44 atoms, 120 k-points, 7 steps) on 16 vCPUs (AMD EPYC).", "r²SCAN+D4 single point with band energies, 3 runs (44 atoms, 120 k-points, spin-polarised): from 69 s (bands at 83 k-points) to 1.8 min (bands at 72 k-points) on 16 vCPUs (AMD EPYC), summing to 4.5 min.", "Together these used 4.1 vCPU-hours."]}}